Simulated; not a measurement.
{"formula": "YIr2Ga3", "space_group": "Cmcm", "property": "orbital make-up of the electronic states", "method": {"name": "r²SCAN, with Löwdin's projections of the states", "program": "our DFT code", "known_error": "In our tests on 61 crystals, our DFT code and VASP agreed within 0.05 eV on a centre and 1 point on a share nine times in ten, but another choice of orbitals often changes a share by 10 to 60% of itself, and typically moves a centre by 0.1 eV, or by 0.3 for an early metal's d and 0.7 for a metal's p."}, "notes": ["Our DFT code projects the states on free atoms' orbitals, made orthogonal by Löwdin's method, and our own script averages over energy, so counts and shares are approximate.", "A shell's centre is the mean energy of the middle 80% of its filled states, over all its element's atoms, and its marks are the means around their 10% and 90% points. Its count includes its share of the bonds, so a formally empty shell has one too.", "Energies are from the Fermi level, and states are counted down to −12 eV, or −17 for Y 4d, Ga 4s and Ga 4p. A shell may have gaps between its marks, so its centre is a mean and needn't be a level. Weight in a distant band can pull a mark far out, and the centre too.", "Densities of states are of both spins, and are converged to about 5%, except beside narrow peaks and in dips. Those at the Fermi level are averaged over about 0.1 eV, so beside a steep edge they take in its tail.", "The rest of the states lies in shells that aren't named, such as most elements' outer s, or in no orbital, as between the atoms. Most metals' empty p shells aren't projected on, so their neighbours' counts and shares take in part of that weight.", "The d shell of Y is wide enough to take in part of the neighbours' states, so its weight in the filled states and at the Fermi level can be too high.", "These states are calculated without spin–orbit coupling, which would split Ir 5d."], "structure": {"cell": {"a": 9.236, "b": 7.939, "c": 5.659}, "sites": [["Y", "4c", 0, 0.1401, 0.25], ["Ir", "8e", 0.2748, 0, 0], ["Ga", "4c", 0, 0.517, 0.25], ["Ga", "8g", 0.1629, 0.7779, 0.25]], "relaxed_in": "r²SCAN", "starting_structure": "a calculated one from the Alexandria database"}, "values": {"filled_shells": {"Y 4d": {"electrons_per_atom": 2.0, "centre_eV": -2.8, "lower_mark_eV": -7.1, "upper_mark_eV": -0.6}, "Ir 5d": {"electrons_per_atom": 8.1, "centre_eV": -3.13, "lower_mark_eV": -5.5, "upper_mark_eV": -1.2}, "Ga 4s": {"electrons_per_atom": 1.1, "centre_eV": -7.48, "lower_mark_eV": -10.3, "upper_mark_eV": -3.2}, "Ga 4p": {"electrons_per_atom": 2.2, "centre_eV": -4.05, "lower_mark_eV": -8.3, "upper_mark_eV": -1.0}}, "states_at_the_fermi_level_per_eV_per_atom": 0.33, "mean_states_per_eV_per_atom_in_ranges_from_the_fermi_level": {"−1.5 to 0 eV": 0.47, "−0.3 to 0 eV": 0.3, "0 to 0.3 eV": 0.36, "0 to 1.5 eV": 0.39}, "shares_at_the_fermi_level_percent": {"Ir 5d": 38, "Ga 4p": 30, "Y 4d": 20, "Ga 4s": 5, "the rest": 7}, "states_at_the_fermi_level_per_eV_per_atom_of_its_element": {"Y 4d": 0.4, "Ir 5d": 0.38, "Ga 4s": 0.032, "Ga 4p": 0.2}}, "ground_state": {"method": "r²SCAN", "program": "our DFT code", "energy_above_hull_meV_per_atom": 62, "magnetic_order": "none"}, "notes_on_the_results": {"notes": ["Within 1.5 eV of the Fermi level the density of states, per eV and atom and averaged over about 0.1 eV, is highest (0.83) at the lower end of that range. Within 1.5 eV of the Fermi level it is lowest (0.30) at −0.20 eV."]}, "run_times": {"this_property": ["Our DFT code, r²SCAN single point with density of states (12 atoms, 252 k-points, 1,452-point k-mesh for the density of states): 52 s on 16 vCPUs (Intel Xeon)."]}}